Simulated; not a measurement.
{"formula": "CsCoRhSe3", "space_group": "P2_1/m", "property": "band gap", "method": {"name": "HSE06, without phonons or spin–orbit coupling", "program": "dft", "known_error": "In our tests on 44 magnetic insulators of 3d metals, HSE06 missed the measured gap, mostly an edge of absorption, by 0.7 eV on average, and was usually too wide."}, "notes": ["Whether the gap is direct is judged in the zone of the magnetic cell, which is twice as large as the crystal's primitive cell and folds its bands.", "HSE06 can open a false gap in a magnetic chalcogenide, pnictide or intermetallic compound of V, Cr, Fe, Co or Ni that is really a metal, or make a real gap far too wide: in one of our tests three times the measured one.", "The remaining notes are on the crystal's structure and ground state.", "r²SCAN's large moments can open a gap in a chalcogenide or pnictide of Fe, Co or Ni that is really a metal, as FeSe is, though a real gap may also be over twice as wide.", "r²SCAN+rVV10 can choose the wrong magnetic order, or give one to a crystal that really has none."], "caution": "The crystal's structure or ground state is in some doubt; see the notes after the results.", "values": {"band_gap_eV": 1.77, "gap_type": "indirect", "least_direct_gap_eV": 1.96}, "structure": {"cell": {"a": 8.839, "b": 3.797, "c": 9.817, "beta": 115.37}, "sites": [["Cs", "2e", 0.017, 0.25, 0.2633], ["Co", "2e", 0.5186, 0.25, 0.6016], ["Rh", "2e", 0.4773, 0.25, 0.1526], ["Se", "2e", 0.3542, 0.25, 0.8749], ["Se", "2e", 0.6643, 0.25, 0.4384], ["Se", "2e", 0.7208, 0.25, 0.854]], "relaxed_in": "r²SCAN+rVV10", "starting_structure": "a calculated one from the Alexandria database"}, "ground_state": {"method": "r²SCAN+rVV10", "program": "dft", "energy_above_hull_meV_per_atom": 12, "band_gap_eV": 0.65, "magnetic_order": "antiferromagnetic"}, "notes_on_the_results": {"notes": ["The remaining notes are on the crystal's structure and ground state.", "In its magnetic order, a distortion strains the crystal by up to 0.8% and shifts atoms by up to 0.08 Å, which is averaged out in the structure that is given."]}, "run_times": {"this_property": ["HSE06 single point with band energies (24 atoms, 18 k-points, bands at 7 k-points, spin-polarised): 3.5 min on 32 vCPUs (Intel Xeon)."]}}